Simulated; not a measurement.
{"formula": "AgClF2", "space_group": "P-1", "property": "effective masses", "method": {"name": "r²SCAN+rVV10 without spin–orbit coupling or phonons, as the bare bands' conductivity masses, averaged over each edge's carriers at 300 K", "program": "The DFT code and BoltzTraP2 26.3.1"}, "notes": ["A carrier's mass is the harmonic mean over directions.", "The distance to the next band is the least at one k-point, among the states within 0.1 eV of the edge.", "The moments are held in their order, which a real crystal may have lost at 300 K. Another order, even of nearly the same energy, can halve or double a heavy mass.", "Values are capped at 50 mₑ. A heavier mass is only rough, and the interpolation's noise can make it far too light.", "Coordinates of k are in the reciprocal axes of the conventional cell.", "The remaining notes are on the crystal's structure and ground state.", "Without a U, the gap in r²SCAN+rVV10 of a compound with moments on an open d shell can be several times too narrow.", "r²SCAN+rVV10 can choose the wrong magnetic order, or give one to a crystal that really has none."], "caution": "Some of these results are doubtful; see the notes after them.", "structure": {"cell": {"a": 3.76, "b": 6.024, "c": 7.694, "alpha": 107.32, "beta": 101.09, "gamma": 98.03}, "sites": [["Ag", "2i", 0.2453, 0.2458, 0.4901], ["Cl", "2i", 0.3969, 0.906, 0.0727], ["F", "2i", 0.1469, 0.8684, 0.3764], ["F", "2i", 0.3501, 0.6136, 0.6277]], "relaxed_in": "r²SCAN+rVV10", "starting_structure": "a calculated one from the Alexandria database"}, "values": {"electron_mass_mₑ": 3.9, "electron_masses_by_direction_mₑ": {"at 6° from [110]": 1.5, "at 10° from [011]": 11, "at 35° from the normal to the bc plane": "over 50"}, "electron_density_of_states_mass_mₑ": 7.3, "effective_density_of_conduction_states_at_300_K_per_cm3": 5e+20, "conduction_bottom_at": "zone-boundary point k = (0.5, 0, −0.5)", "distance_to_the_next_conduction_band_of_its_spin_eV": 2.4, "hole_mass_mₑ": 9.8, "hole_masses_by_direction_mₑ": {"at 10° from [110]": 4.8, "at 15° from [1−1−1]": 12, "at 30° from the normal to the bc plane": "over 50"}, "hole_density_of_states_mass_mₑ": 15, "effective_density_of_valence_states_at_300_K_per_cm3": 1.5e+21, "valence_top_at": "near k = (0.12, −0.49, 0.43)", "distance_to_the_next_valence_band_of_its_spin_eV": 0.02}, "ground_state": {"method": "r²SCAN+rVV10", "program": "dft", "energy_above_hull_meV_per_atom": 104, "magnetic_order": "antiferromagnetic"}, "notes_on_the_results": {"notes": ["Electrons, whose edge lies at the zone-boundary point k = (0.5, 0, −0.5): 1.50 mₑ at 6° from [110], 11.3 at 10° from [011] and 80 at 35° from the normal to the bc plane, with a harmonic mean of 3.91. Their density-of-states mass, with all bands and valleys, is 7.34 mₑ. At the edge's own wavevector, the next band of its spin lies 2.61 eV higher. Among the states within 0.1 eV of the edge, that vertical distance falls to about 2.40 eV.", "Holes, whose edge lies at a point near k = (0.12, −0.49, 0.43): 4.83 mₑ at 10° from [110], 12.2 at 15° from [1−1−1] and 59 at 30° from the normal to the bc plane, with a harmonic mean of 9.81. Their density-of-states mass, with all bands and valleys, is 15.2 mₑ. At the edge's own wavevector, the next band of its spin lies 0.18 eV lower. Among the states within 0.1 eV of the edge, that vertical distance falls to about 0.02 eV.", "HSE06 puts the valence top near k = (0.17, 0.5, −0.33), so the holes' masses may differ from these.", "The gap of these bands, 0.79 eV, is well under HSE06's, 1.98, so their edges may be other states than the real ones, or have other shapes."], "on_the_method": {"known_error": "We have no test on magnets or on bands as narrow as its electrons' and holes', whose masses depend strongly on the functional, and whose real carriers often hop as small polarons."}}, "run_times": {"this_property": ["r²SCAN+rVV10 single point with band energies, 5 runs (8 atoms, 270 k-points, spin-polarised): from 26 s (bands at 1 k-point) to 47 s (bands at 320 k-points) on 16 vCPUs (Intel Xeon), summing to 3.3 min.", "BoltzTraP2, band interpolation and Boltzmann transport (8 atoms, 10 bands, 444 irreducible k-points): 8 s on 4 vCPUs (AMD EPYC).", "Together these used 53 vCPU-minutes."]}}